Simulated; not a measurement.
{"formula": "FeAl6Ge2", "space_group": "P-62m", "property": "plasma frequency and Fermi velocity", "method": {"name": "r²SCAN", "program": "The DFT code and BoltzTraP2 26.3.1", "known_error": "In our tests on 28 metals, its plasma frequencies missed the measured ones by 13% in the median and were mostly too high, most of all in the magnets Fe and FeSn, at 1.7 and 2.6 times the measured."}, "notes": ["BoltzTraP2 interpolated the bands from 350 irreducible k-points. The sums over the Fermi surface are at 300 K, without spin–orbit coupling, averaged over magnetic domains. The plasma frequency is Drude's, unscreened. All electrons are taken to have one mean free path λ, which isn't calculated. Correlations that make electrons heavier are left out.", "These are the figures of the magnetic order that is given, and can change much with that order.", "The remaining notes are on the crystal's structure and ground state.", "r²SCAN puts the magnetic metals Cr, Fe and Co too low in energy beside many of their compounds, so one that has been made can seem unstable, most of all where that element is among its competing phases.", "r²SCAN can give a metal moments that are too large, or that the real one lacks, and can choose the wrong order."], "caution": "The crystal's structure or ground state is in some doubt; see the notes after the results.", "structure": {"cell": {"a": 6.725, "c": 3.629}, "sites": [["Fe", "1a", 0, 0, 0], ["Al", "3f", 0.3671, 0, 0], ["Al", "3g", 0.7527, 0, 0.5], ["Ge", "2d", "1/3", "2/3", 0.5]], "relaxed_in": "r²SCAN", "starting_structure": "a calculated one from the Alexandria database"}, "values": {"plasma_frequency_eV": 4.47, "rms_fermi_velocity_1e5_m_per_s": 8.18, "resistivity_times_mean_free_path_1e-16_ohm_m2": 21.3, "lowest_plasma_frequency_eV": 3.05, "highest_plasma_frequency_eV": 6.42, "resistivity_times_mean_free_path_along_best_axis_1e-16_ohm_m2": 11.1, "resistivity_times_mean_free_path_along_worst_axis_1e-16_ohm_m2": 39.1}, "ground_state": {"method": "r²SCAN", "program": "dft", "energy_above_hull_meV_per_atom": 81, "magnetic_order": "antiferromagnetic", "kind_of_order_is_decided_in_this_method": false}, "notes_on_the_results": {"notes": ["The plasma frequency is 3.05 eV in the ab plane and 6.42 along c, with a root mean square of 4.47.", "The resistivity times λ is 39.1 × 10⁻¹⁶ Ω m² in the ab plane and 11.1 along c, with a harmonic mean of 21.3.", "The remaining notes are on the crystal's structure and ground state.", "The magnetic order is undecided, since the lowest states are too close to rank with confidence."]}, "run_times": {"this_property": ["r²SCAN single point with band energies, 8 runs (18 atoms, 300 k-points, spin-polarised): from 26 s (bands at 60 k-points) to 81 s (bands at 350 k-points) on 16 vCPUs, summing to 7.5 min.", "BoltzTraP2, band interpolation and Boltzmann transport, 3 runs (18 atoms): from 9 s (24 bands, 60 irreducible k-points) to 10 s (22 bands, 350 irreducible k-points) on 4 vCPUs (AMD EPYC), summing to 28 s.", "Together these used 2.0 vCPU-hours."]}}